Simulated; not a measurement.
{"series": "Core levels of the products of the adsorption of MoO2Cl2 on bixbyite Y₂O₃(111)", "what_changes": "how the surface is ended", "about": "These values are gathered from the members' own records, and the series may have further members that aren't given here. A pair of members is compared in the methods that have both. The methods disagree on it if two put it in opposite orders, each by more than any stated margin, and it's otherwise too close to tell if one is within that margin. Signs are counted likewise. A percentage is null where the mean size is within the margin. Agreement between methods doesn't show that they're right.", "quantities": [{"quantity": "Mo 3d5/2 binding energy from the clean face's vacuum level, in eV", "methods_and_checks": ["Plane-wave PAW DFT in VASP 6.6.1, as the difference of total energies with and without a core hole, corrected on a surface for the hole's periodic images. Each functional takes the same structure, which r²SCAN+rVV10 in our DFT code relaxed, mostly from a learned potential's proposal. Each element's binding energies are tied to one measured line, so the functionals' agreement on their size shows little, and it's their changes between members that test them. The runs have a frozen core, and on our test molecules r²SCAN's 2p shifts of Al, Si, P and S were on average 6 to 7% larger than all-electron PySCF's, by up to 0.6 eV, and some metals' were off by as large a share or more. A small shift whose initial- and final-state parts nearly cancel can be off by a larger one. A member with unlike atoms of an element gives the sort that its note names. Unless the quantity names an element, that atom can be of another element from one member to the next, as the one that binds comes first. Outside metals each face has its own zero, its vacuum level, so a change of binding energy between faces includes that of their potentials, and spectra wouldn't show it as it stands. Members can differ in their site and coverage, and their own records have the known errors."], "members": [{"member": "bare bixbyite Y₂O₃(111)", "note": "3d5/2 of Mo in ClMoO2, bonded to 2 O and Cl, and to 2 O of the surface; its own record has a doubt; its sort is unchecked against measurements. Its energy was slow to settle, probably as electrons drifted into a level that the hole pulls down, so every functional's value may include some or all of that transfer.", "r²SCAN": 236.73, "HSE06": 237.61, "PBEsol": 236.29}, {"member": "fluorinated bixbyite Y₂O₃(111), with 3.1 bridging F per nm²", "note": "3d5/2 of Mo in ClMoO2, bonded to 2 O and Cl, and to O of the surface; its own record has a doubt; its sort is unchecked against measurements. Its energy was slow to settle, probably as electrons drifted into a level that the hole pulls down, so every functional's value may include some or all of that transfer.", "r²SCAN": 237.33, "HSE06": 238.26, "PBEsol": 236.93}, {"member": "hydroxylated bixbyite Y₂O₃(111), with 3.1 bridging OH per nm²", "note": "3d5/2 of Mo in ClMoO2, bonded to 2 O and Cl, and to 2 O of the surface; its own record has a doubt; its sort is unchecked against measurements. Its energy was slow to settle, probably as electrons drifted into a level that the hole pulls down, so every functional's value may include some or all of that transfer.", "r²SCAN": 236.03, "HSE06": 236.86, "PBEsol": 235.57}], "agreement": {"margin": 0.1, "all methods": {"on_each_member's_sign": {"agree": 3, "disagree": 0}, "on_each_pair's_order": {"agree": 3, "disagree": 0}}, "HSE06 against r²SCAN": {"on_each_member's_sign": {"agree": 3, "disagree": 0}, "on_each_pair's_order": {"agree": 3, "disagree": 0}, "mean_difference": 0.88, "mean_absolute_difference_as_percent_of_the_mean_size": 0.4, "mean_absolute_difference_in_changes_between_members_as_percent_of_their_mean_size": 7.7}, "PBEsol against r²SCAN": {"on_each_member's_sign": {"agree": 3, "disagree": 0}, "on_each_pair's_order": {"agree": 3, "disagree": 0}, "mean_difference": -0.433, "mean_absolute_difference_as_percent_of_the_mean_size": 0.2, "mean_absolute_difference_in_changes_between_members_as_percent_of_their_mean_size": 4.6}}}, {"quantity": "shift from free MoO2Cl2's Mo bonded to 2 O and 2 Cl, in eV", "methods_and_checks": ["Plane-wave PAW DFT in VASP 6.6.1, as the difference of total energies with and without a core hole, corrected on a surface for the hole's periodic images. Each functional takes the same structure, which r²SCAN+rVV10 in our DFT code relaxed, mostly from a learned potential's proposal. Each element's binding energies are tied to one measured line, so the functionals' agreement on their size shows little, and it's their changes between members that test them. The runs have a frozen core, and on our test molecules r²SCAN's 2p shifts of Al, Si, P and S were on average 6 to 7% larger than all-electron PySCF's, by up to 0.6 eV, and some metals' were off by as large a share or more. A small shift whose initial- and final-state parts nearly cancel can be off by a larger one. A member with unlike atoms of an element gives the sort that its note names. Unless the quantity names an element, that atom can be of another element from one member to the next, as the one that binds comes first. Outside metals each face has its own zero, its vacuum level, so a change of binding energy between faces includes that of their potentials, and spectra wouldn't show it as it stands. Members can differ in their site and coverage, and their own records have the known errors."], "members": [{"member": "bare bixbyite Y₂O₃(111)", "note": "3d5/2 of Mo in ClMoO2, bonded to 2 O and Cl, and to 2 O of the surface; counted from free MoO2Cl2's Mo bonded to 2 O and 2 Cl; its own record has a doubt; its sort is unchecked against measurements. Its energy was slow to settle, probably as electrons drifted into a level that the hole pulls down, so every functional's value may include some or all of that transfer.", "r²SCAN": -2.89, "HSE06": -2.66, "PBEsol": -2.85}, {"member": "fluorinated bixbyite Y₂O₃(111), with 3.1 bridging F per nm²", "note": "3d5/2 of Mo in ClMoO2, bonded to 2 O and Cl, and to O of the surface; counted from free MoO2Cl2's Mo bonded to 2 O and 2 Cl; its own record has a doubt; its sort is unchecked against measurements. Its energy was slow to settle, probably as electrons drifted into a level that the hole pulls down, so every functional's value may include some or all of that transfer.", "r²SCAN": -2.28, "HSE06": -2.01, "PBEsol": -2.21}, {"member": "hydroxylated bixbyite Y₂O₃(111), with 3.1 bridging OH per nm²", "note": "3d5/2 of Mo in ClMoO2, bonded to 2 O and Cl, and to 2 O of the surface; counted from free MoO2Cl2's Mo bonded to 2 O and 2 Cl; its own record has a doubt; its sort is unchecked against measurements. Its energy was slow to settle, probably as electrons drifted into a level that the hole pulls down, so every functional's value may include some or all of that transfer.", "r²SCAN": -3.58, "HSE06": -3.42, "PBEsol": -3.58}], "agreement": {"margin": 0.1, "all methods": {"on_each_member's_sign": {"agree": 3, "disagree": 0}, "on_each_pair's_order": {"agree": 3, "disagree": 0}}, "HSE06 against r²SCAN": {"on_each_member's_sign": {"agree": 3, "disagree": 0}, "on_each_pair's_order": {"agree": 3, "disagree": 0}, "mean_difference": 0.22, "mean_absolute_difference_as_percent_of_the_mean_size": 7.5, "mean_absolute_difference_in_changes_between_members_as_percent_of_their_mean_size": 8.5}, "PBEsol against r²SCAN": {"on_each_member's_sign": {"agree": 3, "disagree": 0}, "on_each_pair's_order": {"agree": 3, "disagree": 0}, "mean_difference": 0.0367, "mean_absolute_difference_as_percent_of_the_mean_size": 1.3, "mean_absolute_difference_in_changes_between_members_as_percent_of_their_mean_size": 5.4}}}, {"quantity": "Cl 2p3/2 binding energy from the clean face's vacuum level, in eV", "methods_and_checks": ["Plane-wave PAW DFT in VASP 6.6.1, as the difference of total energies with and without a core hole, corrected on a surface for the hole's periodic images. Each functional takes the same structure, which r²SCAN+rVV10 in our DFT code relaxed, mostly from a learned potential's proposal. Each element's binding energies are tied to one measured line, so the functionals' agreement on their size shows little, and it's their changes between members that test them. The runs have a frozen core, and on our test molecules r²SCAN's 2p shifts of Al, Si, P and S were on average 6 to 7% larger than all-electron PySCF's, by up to 0.6 eV, and some metals' were off by as large a share or more. A small shift whose initial- and final-state parts nearly cancel can be off by a larger one. A member with unlike atoms of an element gives the sort that its note names. Unless the quantity names an element, that atom can be of another element from one member to the next, as the one that binds comes first. Outside metals each face has its own zero, its vacuum level, so a change of binding energy between faces includes that of their potentials, and spectra wouldn't show it as it stands. Members can differ in their site and coverage, and their own records have the known errors."], "members": [{"member": "bare bixbyite Y₂O₃(111)", "note": "2p3/2 of Cl, bonded to 3 Y of the surface; its sort is unchecked against measurements", "r²SCAN": 203.18, "HSE06": 203.17, "PBEsol": 203.23}, {"member": "fluorinated bixbyite Y₂O₃(111), with 3.1 bridging F per nm²", "note": "2p3/2 of Cl, bonded to 3 Y of the surface; its sort is unchecked against measurements", "r²SCAN": 203.07, "HSE06": 203.05, "PBEsol": 203.12}, {"member": "hydroxylated bixbyite Y₂O₃(111), with 3.1 bridging OH per nm²", "note": "2p3/2 of Cl, bonded to 2 Y of the surface; its sort is unchecked against measurements", "r²SCAN": 201.84, "HSE06": 201.8, "PBEsol": 201.91}], "agreement": {"margin": 0.1, "all methods": {"on_each_member's_sign": {"agree": 3, "disagree": 0}, "on_each_pair's_order": {"agree": 3, "disagree": 0}}, "HSE06 against r²SCAN": {"on_each_member's_sign": {"agree": 3, "disagree": 0}, "on_each_pair's_order": {"agree": 3, "disagree": 0}, "mean_difference": -0.0233, "mean_absolute_difference_as_percent_of_the_mean_size": 0.0, "mean_absolute_difference_in_changes_between_members_as_percent_of_their_mean_size": 2.2}, "PBEsol against r²SCAN": {"on_each_member's_sign": {"agree": 3, "disagree": 0}, "on_each_pair's_order": {"agree": 3, "disagree": 0}, "mean_difference": 0.0567, "mean_absolute_difference_as_percent_of_the_mean_size": 0.0, "mean_absolute_difference_in_changes_between_members_as_percent_of_their_mean_size": 1.5}}}, {"quantity": "shift from free MoO2Cl2's Cl bonded to Mo, in eV", "methods_and_checks": ["Plane-wave PAW DFT in VASP 6.6.1, as the difference of total energies with and without a core hole, corrected on a surface for the hole's periodic images. Each functional takes the same structure, which r²SCAN+rVV10 in our DFT code relaxed, mostly from a learned potential's proposal. Each element's binding energies are tied to one measured line, so the functionals' agreement on their size shows little, and it's their changes between members that test them. The runs have a frozen core, and on our test molecules r²SCAN's 2p shifts of Al, Si, P and S were on average 6 to 7% larger than all-electron PySCF's, by up to 0.6 eV, and some metals' were off by as large a share or more. A small shift whose initial- and final-state parts nearly cancel can be off by a larger one. A member with unlike atoms of an element gives the sort that its note names. Unless the quantity names an element, that atom can be of another element from one member to the next, as the one that binds comes first. Outside metals each face has its own zero, its vacuum level, so a change of binding energy between faces includes that of their potentials, and spectra wouldn't show it as it stands. Members can differ in their site and coverage, and their own records have the known errors."], "members": [{"member": "bare bixbyite Y₂O₃(111)", "note": "2p3/2 of Cl, bonded to 3 Y of the surface; counted from free MoO2Cl2's Cl bonded to Mo; its sort is unchecked against measurements", "r²SCAN": -3.36, "HSE06": -3.42, "PBEsol": -3.34}, {"member": "fluorinated bixbyite Y₂O₃(111), with 3.1 bridging F per nm²", "note": "2p3/2 of Cl, bonded to 3 Y of the surface; counted from free MoO2Cl2's Cl bonded to Mo; its sort is unchecked against measurements", "r²SCAN": -3.48, "HSE06": -3.54, "PBEsol": -3.45}, {"member": "hydroxylated bixbyite Y₂O₃(111), with 3.1 bridging OH per nm²", "note": "2p3/2 of Cl, bonded to 2 Y of the surface; counted from free MoO2Cl2's Cl bonded to Mo; its sort is unchecked against measurements", "r²SCAN": -4.71, "HSE06": -4.79, "PBEsol": -4.66}], "agreement": {"margin": 0.1, "all methods": {"on_each_member's_sign": {"agree": 3, "disagree": 0}, "on_each_pair's_order": {"agree": 3, "disagree": 0}}, "HSE06 against r²SCAN": {"on_each_member's_sign": {"agree": 3, "disagree": 0}, "on_each_pair's_order": {"agree": 3, "disagree": 0}, "mean_difference": -0.0667, "mean_absolute_difference_as_percent_of_the_mean_size": 1.7, "mean_absolute_difference_in_changes_between_members_as_percent_of_their_mean_size": 1.5}, "PBEsol against r²SCAN": {"on_each_member's_sign": {"agree": 3, "disagree": 0}, "on_each_pair's_order": {"agree": 3, "disagree": 0}, "mean_difference": 0.0333, "mean_absolute_difference_as_percent_of_the_mean_size": 0.9, "mean_absolute_difference_in_changes_between_members_as_percent_of_their_mean_size": 2.2}}}, {"quantity": "O 1s binding energy from the clean face's vacuum level, in eV", "methods_and_checks": ["Plane-wave PAW DFT in VASP 6.6.1, as the difference of total energies with and without a core hole, corrected on a surface for the hole's periodic images. Each functional takes the same structure, which r²SCAN+rVV10 in our DFT code relaxed, mostly from a learned potential's proposal. Each element's binding energies are tied to one measured line, so the functionals' agreement on their size shows little, and it's their changes between members that test them. The runs have a frozen core, and on our test molecules r²SCAN's 2p shifts of Al, Si, P and S were on average 6 to 7% larger than all-electron PySCF's, by up to 0.6 eV, and some metals' were off by as large a share or more. A small shift whose initial- and final-state parts nearly cancel can be off by a larger one. A member with unlike atoms of an element gives the sort that its note names. Unless the quantity names an element, that atom can be of another element from one member to the next, as the one that binds comes first. Outside metals each face has its own zero, its vacuum level, so a change of binding energy between faces includes that of their potentials, and spectra wouldn't show it as it stands. Members can differ in their site and coverage, and their own records have the known errors."], "members": [{"member": "bare bixbyite Y₂O₃(111)", "note": "1s of O in ClMoO2, bonded to Mo, and to Y of the surface; its own record has a doubt; its sort is unchecked against measurements. Its energy was slow to settle, probably as electrons drifted into a level that the hole pulls down, so every functional's value may include some or all of that transfer.", "HSE06": 534.96, "PBEsol": 534.98}, {"member": "fluorinated bixbyite Y₂O₃(111), with 3.1 bridging F per nm²", "note": "1s of O in ClMoO2, bonded to Mo, and to Y of the surface; its own record has a doubt; its sort is unchecked against measurements. Its energy was slow to settle, probably as electrons drifted into a level that the hole pulls down, so every functional's value may include some or all of that transfer.", "r²SCAN": 536.35, "HSE06": 536.46, "PBEsol": 536.41}, {"member": "hydroxylated bixbyite Y₂O₃(111), with 3.1 bridging OH per nm²", "note": "1s of O in ClMoO2, bonded to Mo, and to Y of the surface; its sort is unchecked against measurements", "r²SCAN": 534.11, "HSE06": 534.16, "PBEsol": 534.23}]}, {"quantity": "shift from free MoO2Cl2's O bonded to Mo, in eV", "methods_and_checks": ["Plane-wave PAW DFT in VASP 6.6.1, as the difference of total energies with and without a core hole, corrected on a surface for the hole's periodic images. Each functional takes the same structure, which r²SCAN+rVV10 in our DFT code relaxed, mostly from a learned potential's proposal. Each element's binding energies are tied to one measured line, so the functionals' agreement on their size shows little, and it's their changes between members that test them. The runs have a frozen core, and on our test molecules r²SCAN's 2p shifts of Al, Si, P and S were on average 6 to 7% larger than all-electron PySCF's, by up to 0.6 eV, and some metals' were off by as large a share or more. A small shift whose initial- and final-state parts nearly cancel can be off by a larger one. A member with unlike atoms of an element gives the sort that its note names. Unless the quantity names an element, that atom can be of another element from one member to the next, as the one that binds comes first. Outside metals each face has its own zero, its vacuum level, so a change of binding energy between faces includes that of their potentials, and spectra wouldn't show it as it stands. Members can differ in their site and coverage, and their own records have the known errors."], "members": [{"member": "bare bixbyite Y₂O₃(111)", "note": "1s of O in ClMoO2, bonded to Mo, and to Y of the surface; counted from free MoO2Cl2's O bonded to Mo; its own record has a doubt; its sort is unchecked against measurements. Its energy was slow to settle, probably as electrons drifted into a level that the hole pulls down, so every functional's value may include some or all of that transfer.", "r²SCAN": -3.52, "HSE06": -3.48, "PBEsol": -3.49}, {"member": "fluorinated bixbyite Y₂O₃(111), with 3.1 bridging F per nm²", "note": "1s of O in ClMoO2, bonded to Mo, and to Y of the surface; counted from free MoO2Cl2's O bonded to Mo; its own record has a doubt; its sort is unchecked against measurements. Its energy was slow to settle, probably as electrons drifted into a level that the hole pulls down, so every functional's value may include some or all of that transfer.", "r²SCAN": -2.05, "HSE06": -1.98, "PBEsol": -2.06}, {"member": "hydroxylated bixbyite Y₂O₃(111), with 3.1 bridging OH per nm²", "note": "1s of O in ClMoO2, bonded to Mo, and to Y of the surface; counted from free MoO2Cl2's O bonded to Mo; its sort is unchecked against measurements", "r²SCAN": -4.28, "HSE06": -4.28, "PBEsol": -4.24}], "agreement": {"margin": 0.1, "all methods": {"on_each_member's_sign": {"agree": 3, "disagree": 0}, "on_each_pair's_order": {"agree": 3, "disagree": 0}}, "HSE06 against r²SCAN": {"on_each_member's_sign": {"agree": 3, "disagree": 0}, "on_each_pair's_order": {"agree": 3, "disagree": 0}, "mean_difference": 0.0367, "mean_absolute_difference_as_percent_of_the_mean_size": 1.1, "mean_absolute_difference_in_changes_between_members_as_percent_of_their_mean_size": 3.1}, "PBEsol against r²SCAN": {"on_each_member's_sign": {"agree": 3, "disagree": 0}, "on_each_pair's_order": {"agree": 3, "disagree": 0}, "mean_difference": 0.02, "mean_absolute_difference_as_percent_of_the_mean_size": 0.8, "mean_absolute_difference_in_changes_between_members_as_percent_of_their_mean_size": 2.2}}}, {"quantity": "shift from the substrate's own line, of a surface atom that the species has changed, in eV", "methods_and_checks": ["Plane-wave PAW DFT in VASP 6.6.1, as the difference of total energies with and without a core hole, corrected on a surface for the hole's periodic images. Each functional takes the same structure, which r²SCAN+rVV10 in our DFT code relaxed, mostly from a learned potential's proposal. Each element's binding energies are tied to one measured line, so the functionals' agreement on their size shows little, and it's their changes between members that test them. The runs have a frozen core, and on our test molecules r²SCAN's 2p shifts of Al, Si, P and S were on average 6 to 7% larger than all-electron PySCF's, by up to 0.6 eV, and some metals' were off by as large a share or more. A small shift whose initial- and final-state parts nearly cancel can be off by a larger one. A member with unlike atoms of an element gives the sort that its note names. Unless the quantity names an element, that atom can be of another element from one member to the next, as the one that binds comes first. Outside metals each face has its own zero, its vacuum level, so a change of binding energy between faces includes that of their potentials, and spectra wouldn't show it as it stands. Members can differ in their site and coverage, and their own records have the known errors."], "members": [{"member": "bare bixbyite Y₂O₃(111)", "note": "3d5/2 of surface Y bonded to 5 O, and to O of the species; its sort is unchecked against measurements", "r²SCAN": 0.46, "HSE06": 0.49, "PBEsol": 0.41}, {"member": "fluorinated bixbyite Y₂O₃(111), with 3.1 bridging F per nm²", "note": "3d5/2 of surface Y bonded to 5 O and F, and to O of the species; its sort is unchecked against measurements", "r²SCAN": 0.73, "HSE06": 0.75, "PBEsol": 0.67}, {"member": "hydroxylated bixbyite Y₂O₃(111), with 3.1 bridging OH per nm²", "note": "3d5/2 of surface Y bonded to 6 O, and to O of the species; its sort is unchecked against measurements", "r²SCAN": 0.41, "HSE06": 0.42, "PBEsol": 0.36}], "agreement": {"margin": 0.1, "all methods": {"on_each_member's_sign": {"agree": 3, "disagree": 0}, "on_each_pair's_order": {"agree": 2, "disagree": 0, "too_close_to_tell": 1}}, "HSE06 against r²SCAN": {"on_each_member's_sign": {"agree": 3, "disagree": 0}, "on_each_pair's_order": {"agree": 2, "disagree": 0, "too_close_to_tell": 1}, "mean_difference": 0.02, "mean_absolute_difference_as_percent_of_the_mean_size": 3.8, "mean_absolute_difference_in_changes_between_members_as_percent_of_their_mean_size": 6.2}, "PBEsol against r²SCAN": {"on_each_member's_sign": {"agree": 3, "disagree": 0}, "on_each_pair's_order": {"agree": 2, "disagree": 0, "too_close_to_tell": 1}, "mean_difference": -0.0533, "mean_absolute_difference_as_percent_of_the_mean_size": 10.0, "mean_absolute_difference_in_changes_between_members_as_percent_of_their_mean_size": 3.1}}}]}